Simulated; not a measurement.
{"formula": "Pb2Br3F", "space_group": "C2/m", "property": "effective masses", "method": {"name": "r²SCAN+rVV10 without spin–orbit coupling or phonons, as the bare bands' conductivity masses, averaged over each edge's carriers at 300 K", "program": "The DFT code and BoltzTraP2 26.3.1", "known_error": "Without spin–orbit coupling, masses in compounds of Tl, Pb, Bi, Po or At can be far off, and in our tests on two lead chalcogenides were about four times the measured ones or more."}, "notes": ["A carrier's mass is the harmonic mean over directions.", "The distance to the next band is the least at one k-point, among the states within 0.1 eV of the edge.", "Spin–orbit coupling on its heavy atoms can change the masses markedly.", "Coordinates of k are in the reciprocal axes of the conventional cell.", "The remaining notes are on the crystal's structure and ground state.", "Without spin–orbit coupling, the gap in r²SCAN+rVV10 of a halide of Tl or Pb is typically about 10% too narrow.", "With spin–orbit coupling a gap in r²SCAN+rVV10 is usually too narrow, so it needn't be nearer the real one than the gap without."], "structure": {"cell": {"a": 16.5, "b": 4.315, "c": 11.062, "beta": 115.45}, "sites": [["Pb", "4i", 0.1018, 0, 0.4411], ["Pb", "4i", 0.3653, 0, 0.1846], ["Br", "4i", 0.1522, 0, 1.0073], ["Br", "4i", 0.272, 0, 0.377], ["Br", "4i", 0.4447, 0, 0.7709], ["F", "4i", 0.0641, 0, 0.6439]], "relaxed_in": "r²SCAN+rVV10", "starting_structure": "a calculated one from the Alexandria database"}, "values": {"electron_mass_mₑ": 0.68, "electron_masses_by_direction_mₑ": {"at 4° from a": 0.38, "along b": 0.79, "at 4° from the normal to the ab plane": 2.0}, "electron_density_of_states_mass_mₑ": 0.76, "effective_density_of_conduction_states_at_300_K_per_cm3": 1.7e+19, "conduction_bottom_at": "zone-boundary point k = (1, 0, −0.5)", "distance_to_the_next_conduction_band_eV": 0.62, "hole_mass_mₑ": 1.7, "hole_masses_by_direction_mₑ": {"at 5° from [10−1]": 1.1, "along b": 1.7, "at 20° from the normal to the ab plane": 4.0}, "hole_density_of_states_mass_mₑ": 1.9, "effective_density_of_valence_states_at_300_K_per_cm3": 6.4e+19, "valence_top_at": "zone-boundary point k = (1, 0, −0.5)", "distance_to_the_next_valence_band_eV": 0.12}, "ground_state": {"method": "r²SCAN+rVV10", "program": "dft", "energy_above_hull_meV_per_atom": 83, "magnetic_order": "none"}, "run_times": {"this_property": ["r²SCAN+rVV10 single point with band energies, 5 runs (12 atoms, 36 k-points): from 10 s (bands at 56 k-points) to 40 s (bands at 320 k-points) on 16 vCPUs (Intel Xeon), summing to 1.8 min.", "BoltzTraP2, band interpolation and Boltzmann transport (12 atoms, 5 bands, 496 irreducible k-points): 7 s on 4 vCPUs (Intel Xeon).", "Together these used 29 vCPU-minutes."]}}